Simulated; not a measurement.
{"formula": "C30H40CoN6", "space_group": "P-1", "property": "orbital make-up of the electronic states", "method": {"name": "r²SCAN+rVV10, with Löwdin's projections of the states", "program": "our DFT code", "known_error": "In our tests on 61 crystals, our DFT code and VASP agreed within 0.05 eV on a centre and 1 point on a share nine times in ten, but another choice of orbitals often changes a share by 10 to 60% of itself, and typically moves a centre by 0.1 eV, or by 0.3 for an early metal's d and 0.7 for a metal's p."}, "notes": ["Our DFT code projects the states on free atoms' orbitals, made orthogonal by Löwdin's method, and our own script averages over energy, so counts and shares are approximate.", "A shell's centre is the mean energy of the middle 80% of its filled states, over all its element's atoms, and its marks are the means around their 10% and 90% points. Its count includes its share of the bonds, so a formally empty shell has one too.", "What a shell has below the lowest energy that is counted, as in the 2s bands of N, O and F, is left out, so its count can be short.", "Energies are from the valence-band top, and states are counted down to −12 eV. A shell may have gaps between its marks, so its centre is a mean and needn't be a level. Weight in a distant band can pull a mark far out, and the centre too.", "The shares of the highest filled and the lowest empty state are means over any states that are degenerate with them. Those within 0.3 eV can differ, since a flatter band nearby can outweigh that state.", "The rest of the states lies in shells that aren't named, such as most elements' outer s, or in no orbital, as between the atoms. Most metals' empty p shells aren't projected on, so their neighbours' counts and shares take in part of that weight.", "The remaining notes are on the crystal's structure and ground state.", "Without a U, the gap in r²SCAN+rVV10 of a compound with moments on an open d shell can be several times too narrow.", "r²SCAN+rVV10 can choose the wrong magnetic order, or give one to a crystal that really has none."], "caution": "The crystal's structure or ground state is in some doubt; see the notes after the results.", "structure": {"cell": {"a": 8.317, "b": 8.553, "c": 10.624, "alpha": 112.76, "beta": 97.89, "gamma": 98.02}, "sites": [["N", "2i", 0.0677, 0.8794, 0.8373], ["N", "2i", 0.1235, 0.8933, 0.0871], ["N", "2i", 0.3835, 0.7062, 0.922], ["H", "2i", 0.0182, 0.356, 0.4742], ["H", "2i", 0.0483, 0.3421, 0.7618], ["H", "2i", 0.0022, 0.4813, 0.1071], ["H", "2i", 0.0055, 0.483, 0.273], ["H", "2i", 0.0964, 0.0246, 0.4223], ["H", "2i", 0.134, 0.8085, 0.5262], ["H", "2i", 0.1437, 0.797, 0.8404], ["H", "2i", 0.1836, 0.6941, 0.6289], ["H", "2i", 0.1957, 0.8167, 0.0326], ["H", "2i", 0.2272, 0.2438, 0.0238], ["H", "2i", 0.2765, 0.4454, 0.661], ["H", "2i", 0.2858, 0.2258, 0.8654], ["H", "2i", 0.305, 0.4351, 1.0016], ["H", "2i", 0.2902, 0.4515, 0.3116], ["H", "2i", 0.3124, 0.3454, 0.4909], ["H", "2i", 0.3195, 0.1258, 0.6256], ["H", "2i", 0.3966, 0.12, 0.2622], ["H", "2i", 0.4283, 0.5556, 0.6062], ["H", "2i", 0.4332, 0.8407, 0.6019], ["H", "2i", 0.4191, 0.947, 0.7778], ["Co", "1a", 0, 0, 0], ["C", "2i", 0.0303, 0.8776, 0.7113], ["C", "2i", 0.0334, 0.5657, 0.219], ["C", "2i", 0.069, 0.0156, 0.3168], ["C", "2i", 0.087, 0.7496, 0.5923], ["C", "2i", 0.1451, 0.9086, 0.2178], ["C", "2i", 0.2133, 0.6556, 0.2649], ["C", "2i", 0.2661, 0.8167, 0.2617], ["C", "2i", 0.316, 0.3016, 0.9783], ["C", "2i", 0.3315, 0.5763, 0.3088], ["C", "2i", 0.373, 0.4287, 0.5996], ["C", "2i", 0.4356, 0.8951, 0.2992], ["C", "2i", 0.4506, 0.1881, 0.6574], ["C", "2i", 0.4829, 0.2975, 0.034], ["C", "2i", 0.4972, 0.0661, 0.295], ["C", "2i", 0.4999, 0.3471, 0.6513]], "relaxed_in": "r²SCAN+rVV10", "starting_structure": "a measured one from the Crystallography Open Database"}, "values": {"filled_shells": {"N 2p": {"electrons_per_atom": 3.9, "centre_eV": -5.3, "lower_mark_eV": -9.1, "upper_mark_eV": -2.6}, "H 1s": {"electrons_per_atom": 0.6, "centre_eV": -6.44, "lower_mark_eV": -9.6, "upper_mark_eV": -4.2}, "Co 3d": {"electrons_per_atom": 7.5, "centre_eV": -1.35, "lower_mark_eV": -5.1, "upper_mark_eV": -0.1}, "C 2p": {"electrons_per_atom": 2.8, "centre_eV": -5.97, "lower_mark_eV": -9.3, "upper_mark_eV": -2.6}}, "shares_within_0.3_eV_of_the_valence_band_top_percent": {"Co 3d": 79, "C 2p": 13, "H 1s": 1, "N 2p": 1, "the rest": 5}, "shares_within_0.3_eV_of_the_conduction_band_bottom_percent": {"Co 3d": 76, "C 2p": 12, "N 2p": 9, "H 1s": 1, "the rest": 2}, "shares_of_the_highest_filled_state_percent": {"Co 3d": 73, "C 2p": 24, "H 1s": 2, "the rest": 1}, "shares_of_the_lowest_empty_state_percent": {"Co 3d": 75, "C 2p": 13, "N 2p": 9, "H 1s": 1, "the rest": 2}, "other_spins_edge_below_the_valence_band_top_eV": 0.34, "other_spins_edge_above_the_conduction_band_bottom_eV": 0.88, "top_and_bottom_have_opposite_spins": false}, "ground_state": {"method": "r²SCAN+rVV10", "program": "our DFT code", "energy_above_hull_meV_per_atom": 121, "magnetic_order": "ferromagnetic", "kind_of_order_is_decided_in_this_method": false}, "notes_on_the_results": {"notes": ["The remaining notes are on the crystal's structure and ground state.", "Its volume ends 7% smaller than in the measured structure from which it began. The calculation leaves out thermal and zero-point expansion.", "The magnetic order is undecided, since the lowest states are too close to rank with confidence. The spins lie 8.3 Å or more apart and hardly couple, so they would be paramagnetic at all but the lowest temperatures."]}, "run_times": {"this_property": ["Our DFT code, r²SCAN+rVV10 single point with density of states (77 atoms, 36 k-points, 336-point k-mesh for the density of states, spin-polarised): 12 min on 16 vCPUs (Intel Xeon)."]}}